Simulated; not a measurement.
{"formula": "NaTlCa2F8", "space_group": "Pmmm", "property": "Bader charges", "method": {"name": "r²SCAN, with Bader's analysis of the density", "program": "our DFT code", "known_error": "In our tests on over 100 crystals, our DFT code's and VASP's mean charges of an element differed by 0.01 e in the median, and by about 0.3 e at most, in perchlorates, where our DFT code's match a calculation with all the electrons."}, "notes": ["Sites are numbered by element in the order of the structure's list, and are given only where an element's atoms differ by 0.05 e or more.", "A Bader charge is not an oxidation state: in a salt it's usually smaller, and in an alloy it also counts how the atoms share the space.", "Our own script averages the atoms' charges, and gives any maximum of the density on a bond between two like atoms of a non-metal or metalloid to those atoms.", "The values leave out spin–orbit coupling.", "The remaining notes are on the crystal's structure and ground state.", "The gap of a halide in r²SCAN is typically 25 to 35% too narrow, by our tests."], "structure": {"cell": {"a": 3.899, "b": 5.415, "c": 7.623}, "sites": [["Na", "1a", 0, 0, 0], ["Tl", "1c", 0, 0, 0.5], ["Ca", "2t", 0.5, 0.5, 0.236], ["F", "2o", 0.5, 0.256, 0], ["F", "2p", 0.5, 0.2417, 0.5], ["F", "4u", 0, 0.2512, 0.271]], "relaxed_in": "r²SCAN", "starting_structure": "a calculated one from the Alexandria database"}, "values": {"mean_charges_e": {"Na": 0.91, "Tl": 1.97, "Ca": 1.69, "F": -0.78}, "charges_of_unlike_sites_e": {"F1": -0.84, "F2": -0.76, "F3": -0.76}, "mean_basin_volumes_Å3": {"Na": 8.2, "Tl": 14.2, "Ca": 11.5, "F": 14.4}}, "ground_state": {"method": "r²SCAN", "program": "our DFT code", "energy_above_hull_meV_per_atom": 26, "magnetic_order": "none"}, "run_times": {"this_property": ["Our DFT code, r²SCAN single point with Bader charges (12 atoms, 240 k-points): 23 s on 4 vCPUs (Intel Xeon)."]}}